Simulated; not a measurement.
{"formula": "Sr2Si", "space_group": "Fm-3m", "property": "band gap under pressure", "method": {"name": "r²SCAN, from cells of slightly less and more volume with the shape and atoms relaxed, at 0 K", "program": "dft", "known_error": "In our tests of r²SCAN on nine mostly stiff crystals without moments, the gap's dE/d ln V was on average 1.0 eV from the measured one and its dE/dP 7 meV per GPa, though a soft crystal's error per GPa can be many times that."}, "structure": {"cell": {"a": 7.629}, "sites": [["Sr", "8c", 0.25, 0.25, 0.25], ["Si", "4a", 0, 0, 0]], "relaxed_in": "r²SCAN", "starting_structure": "a calculated one from the Alexandria database"}, "values": {"gap_slope_with_pressure_meV_per_GPa": -44.7, "gap_slope_with_log_volume_eV": 1.38, "least_direct_gap_slope_with_log_volume_eV": 1.38, "hydrostatic_bulk_modulus_GPa": 30.9}, "ground_state": {"method": "r²SCAN", "program": "dft", "energy_above_hull_meV_per_atom": 6, "band_gap_eV": 0.54, "magnetic_order": "none"}, "notes_on_the_results": {"notes": ["With 2% less and more volume (steps of 0.02 in ln V), and the shape and atoms relaxed, the pressure changes by +0.64 and −0.59 GPa, which is a bulk modulus of 30.9 GPa.", "The r²SCAN gap changes by −28 meV when squeezed and by +27 meV when stretched, so dE/d ln V is 1.38 eV and dE/dP is −44.7 meV per GPa.", "The gap stays direct, so the least direct gap has nearly the same slope.", "The remaining notes are on the crystal's structure and ground state.", "The crystal lies 6 meV per atom above another structure of this formula, a measured one (COD 1520913) in space group Pnma.", "At its size, the gap in r²SCAN is typically 20 to 40% too narrow, by our tests, and can be under half the real one."]}, "run_times": {"this_property": ["r²SCAN relaxation in a fixed cell, 3 runs (3 atoms, 7×7×7 k-mesh, 1 step): 5 s each on 4 vCPUs (AMD EPYC), summing to 15 s.", "r²SCAN single point with band energies, 3 runs (3 atoms, 6×6×6 k-mesh): from 5 s (bands at 21 k-points) to 5 s (bands at 22 k-points) on 4 vCPUs (AMD EPYC), summing to 15 s.", "Together these used 2.0 vCPU-minutes."]}}